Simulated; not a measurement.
{"formula": "LiAg2PaS4", "space_group": "P2/m", "property": "effective masses", "method": {"name": "r²SCAN without spin–orbit coupling or phonons, as the bare bands' conductivity masses, averaged over each edge's carriers at 300 K", "program": "The DFT code and BoltzTraP2 26.3.1"}, "notes": ["A carrier's mass is the harmonic mean over directions.", "The distance to the next band is the least at one k-point, among the states within 0.1 eV of the edge.", "In reality an actinide's 5f bands are much changed by spin–orbit coupling and by correlation, which are left out, so the figures for any edge that is made of them are only a rough guide.", "Coordinates of k are in the reciprocal axes of the conventional cell.", "The remaining notes are on the crystal's structure and ground state.", "Few compounds of Pa have been made, so a missing competing phase is likelier than usual.", "r²SCAN puts Cu's and Ag's filled d levels too high, so such a compound's gap is typically 0.6 to 1.1 eV too narrow, and can close.", "With spin–orbit coupling a gap in r²SCAN is usually too narrow, so it needn't be nearer the real one than the gap without."], "caution": "Some of these results are doubtful; see the notes after them.", "values": {"electron_mass_mₑ": 5.1, "electron_masses_by_direction_mₑ": {"along b": 3.1, "along [101]": 4.2, "along [10−1]": 33}, "electron_density_of_states_mass_mₑ": 6.1, "effective_density_of_conduction_states_at_300_K_per_cm3": 3.8e+20, "conduction_bottom_at": "zone-boundary point k = (0.5, 0.5, −0.5)", "distance_to_the_next_conduction_band_eV": 0.0, "hole_mass_mₑ": 0.58, "hole_masses_by_direction_mₑ": {"at 20° from a": 0.3, "along b": 1.1, "at 20° from the normal to the ab plane": 1.1}, "hole_density_of_states_mass_mₑ": 0.72, "effective_density_of_valence_states_at_300_K_per_cm3": 1.5e+19, "valence_top_at": "zone-boundary point k = (0.5, 0.5, −0.5)", "distance_to_the_next_valence_band_eV": 0.46}, "structure": {"cell": {"a": 6.327, "b": 4.078, "c": 6.548, "beta": 106.85}, "sites": [["Li", "1a", 0, 0, 0], ["Ag", "1e", 0.5, 0.5, 0], ["Ag", "1g", 0.5, 0, 0.5], ["Pa", "1f", 0, 0.5, 0.5], ["S", "2m", 0.2266, 0, 0.7367], ["S", "2n", 0.2404, 0.5, 0.2432]], "relaxed_in": "r²SCAN", "starting_structure": "a calculated one from the Alexandria database"}, "ground_state": {"method": "r²SCAN", "program": "dft", "energy_above_hull_meV_per_atom": 22, "magnetic_order": "none"}, "notes_on_the_results": {"notes": ["The gap of these bands, 0.75 eV, is well under HSE06's with spin–orbit coupling, 1.38, so a light band's mass is probably too light."], "on_the_method": {"known_error": "We have no test on bands as narrow as its electrons', whose masses depend strongly on the functional, and whose real carriers often hop as small polarons."}}, "run_times": {"this_property": ["r²SCAN single point with band energies (8 atoms, 128 k-points, bands at 99 k-points): 21 s on 4 vCPUs (Intel Xeon).", "r²SCAN single point with band energies, 4 runs (8 atoms, 128 k-points): from 13 s (bands at 280 k-points) to 17 s (bands at 271 k-points) on 16 vCPUs (Intel Xeon), summing to 58 s.", "BoltzTraP2, band interpolation and Boltzmann transport (8 atoms, 5 bands, 618 irreducible k-points): 9 s on 4 vCPUs (AMD EPYC).", "Together these used 17 vCPU-minutes."]}}